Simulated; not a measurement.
{"formula": "BaCoN3", "space_group": "C2/m", "property": "refractive index and optical absorption", "method": {"name": "r²SCAN by independent particles, moved to HSE06's gap, without excitons, local fields, phonons or spin–orbit coupling", "program": "dft", "known_error": "We have no test on magnets, and in our tests on 54 other crystals with direct gaps over 1.2 eV, it missed the refractive index measured below the gap by 3% on average."}, "notes": ["HSE06 can open a false gap in a magnetic chalcogenide, pnictide or intermetallic compound of V, Cr, Fe, Co or Ni that is really a metal, or make a real gap far too wide: in one of our tests three times the measured one.", "The onsets share the error of HSE06's gap. In our tests on 44 magnetic insulators of 3d metals, HSE06 missed the measured gap, mostly an edge of absorption, by 0.7 eV on average, and was usually too wide.", "The remaining notes are on the crystal's structure and ground state.", "r²SCAN can choose the wrong magnetic order, or give one to a crystal that really has none."], "caution": "Some of these results are doubtful; see the notes after them.", "structure": {"cell": {"a": 11.486, "b": 4.349, "c": 7.682, "beta": 100.87}, "sites": [["Ba", "4i", 0.1762, 0, 0.2788], ["Co", "4i", 0.4651, 0, 0.3585], ["N", "4i", 0.3541, 0, 0.993], ["N", "4i", 0.3803, 0, 0.533], ["N", "4i", 0.4032, 0, 0.1402]], "relaxed_in": "r²SCAN", "starting_structure": "a calculated one from the Open Quantum Materials Database"}, "values": {"refractive_index_at_long_wavelengths": 2.49, "electronic_permittivity": 6.2, "refractive_index_at_589_nm": 3.07, "refractive_index_at_589_nm_by_polarisation": {"along b": 2.14, "at 22° from a": 3.08, "at 33° from c": 3.76}, "birefringence_at_long_wavelengths": 1.298, "birefringence_at_589_nm": 1.623, "abbe_number": null, "onset_of_direct_absorption_at_1_per_μm_eV": 2.1, "onset_above_band_gap_eV": 0.09, "onset_of_direct_absorption_at_10_per_μm_eV": 2.21, "direct_absorption_at_589_nm_per_μm": 1.1, "efficiency_of_an_ideal_solar_cell_0.5_μm_thick_by_direct_absorption_percent": 19.9}, "ground_state": {"method": "r²SCAN", "program": "dft", "energy_above_hull_meV_per_atom": 0, "magnetic_order": "antiferromagnetic"}, "notes_on_the_results": {"notes": ["Every transition is moved up by 1.48 eV, which makes the least direct gap 2.02 eV, as in HSE06. That is also its band gap, to within 0.02 eV.", "The transition across r²SCAN's least direct gap is forbidden or nearly so: its Kane energy 2|p|²/m is under 0.01 eV. The first transition at that point whose mean Kane energy is 1 eV or more lies 1.28 eV higher.", "Some polarisation reaches 1 per μm at 2.08 eV, and at 2.22 eV all of them do, a spread of 0.14 eV. The first polarisation lies at 20° from b and the last at 27° from c, 89° apart.", "Up to 9 eV, the mean ε₂, smoothed, has 6 peaks, of which the lowest in energy and the most prominent are 1.9 at 2.3 eV, 10 at 3.5 eV, 8.9 at 4.2 eV and 5.5 at 6.5 eV.", "Light of 589 nm lies above the direct gap, so the index there is the real part of a complex one, which we haven't tested and which can change fast with the wavelength. The mean index rises by 0.0939 from 656 to 486 nm, for an Abbe number of 22.1, which doesn't count, since the crystal absorbs at or near those wavelengths.", "Sunlight (AM1.5G) offers 14.4 mA/cm² above the band gap of 2.01 eV, of which a film 500 nm thick on a mirror, with no reflection at its front, absorbs 12.7. With only the radiative loss of a perfect absorber with that gap, a film's efficiency would be 19.9%. That is as uncertain as the absorption near the edge.", "The shift exceeds the gap that it corrects, so the strength of the absorption near the edge is uncertain. Where that absorption is strong, the index is uncertain too, even at long wavelengths. In a magnet one shift for all transitions is crude, and those within an ion's own shell, which colour many such crystals, are missing. Its magnetic order, with its orbitals, has less symmetry than the given structure, and so adds to any difference between polarisations. Domains, or warmth, would average that part out.", "The remaining notes are on the crystal's structure and ground state.", "Without a U, the gap in r²SCAN of a compound with moments on an open d shell can be several times too narrow."]}, "run_times": {"this_property": ["HSE06 single point with band energies (20 atoms, 24 k-points, bands at 9 k-points, spin-polarised): 55 s on 16 vCPUs (AMD EPYC).", "r²SCAN single point with independent-particle optics, 2 runs (20 atoms, 120 k-points, spin-polarised): 50 s (1 k-point for the optics, 68 empty bands) and 23 min (114 empty bands) on 16 vCPUs (AMD EPYC).", "Together these used 6.7 vCPU-hours."]}}